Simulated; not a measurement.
{"formula": "ScCoIrSn", "space_group": "F-43m", "property": "magnetic moments under pressure", "method": {"name": "r²SCAN, from cells of slightly less and more volume with the shape and atoms relaxed, at 0 K", "program": "dft", "known_error": "In our tests of r²SCAN on three strongly magnetic metals, the net moment's fall with pressure was within 12% of the measured one in two of them, but three times too small in YFe₂, and in 29 crystals whose d ln m/d ln V was 1 or more, another meta-GGA found no magnetic order in half, and typically differed by a factor of two in the rest."}, "notes": ["The values leave out spin–orbit coupling.", "The remaining notes are on the crystal's structure and ground state.", "r²SCAN puts the magnetic metals Cr, Fe and Co too low in energy beside many of their compounds, so one that has been made can seem unstable, most of all where that element is among its competing phases.", "r²SCAN can give a metal moments that are too large, or that the real one lacks, and can choose the wrong order."], "structure": {"cell": {"a": 6.356}, "sites": [["Sc", "4a", 0, 0, 0], ["Co", "4c", 0.25, 0.25, 0.25], ["Ir", "4d", 0.75, 0.75, 0.75], ["Sn", "4b", 0.5, 0.5, 0.5]], "relaxed_in": "r²SCAN", "starting_structure": "a calculated one from the Open Quantum Materials Database"}, "values": {"log_moment_slope_with_log_volume": 0.88, "hydrostatic_bulk_modulus_GPa": 161}, "ground_state": {"method": "r²SCAN", "program": "dft", "energy_above_hull_meV_per_atom": 42, "magnetic_order": "antiferromagnetic"}, "notes_on_the_results": {"notes": ["With 2% less and more volume (steps of 0.02 in ln V), and the shape and atoms relaxed, in the same magnetic order, the pressure changes by +3.36 and −3.06 GPa, which is a bulk modulus of 161 GPa.", "The integral of the spin density's size, which is 0.50 μB per atom, changes by −1.79% when squeezed and by +1.73% when stretched, so d ln m/d ln V is 0.88."]}, "run_times": {"this_property": ["r²SCAN relaxation in a fixed cell, 5 runs (8 atoms, 720 k-points, spin-polarised, 1 step): 13 to 38 s each on 16 vCPUs (Intel Xeon), summing to 2.4 min."]}}